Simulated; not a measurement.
{"formula": "La6PtO12", "space_group": "R-3", "property": "magnetocrystalline anisotropy and orbital moments", "method": {"name": "r²SCAN with spin–orbit coupling, by second variation with a local stand-in for r²SCAN's exchange–correlation kernel in the spins' response", "program": "dft", "known_error": "Our tests hardly cover such a crystal, and so don't give its error."}, "notes": ["Orbital moments are means over a site's atoms, within atomic spheres, in second variation, and positive where parallel to the atom's spin.", "With so heavy an element, second variation can be a third off a self-consistent result.", "With 4d and 5d ions we have set three insulators against measurements, whose sizes are uncertain by a factor of two or three. For SrRu₂O₆ and NaOsO₃ r²SCAN gave the measured easy axis, but a smaller size, by up to about five times, or fifteen with canting left out. For (NH₄)₂ReF₆, with rubidium standing in for its ammonium, it gave about twice the size that a powder's susceptibility suggests, and the other sign.", "The finest k-mesh has 432 points, with 169 empty bands and a smearing of 0.05 eV.", "The anisotropy is for 0 K, and includes the dipolar energy. We haven't tested the orbital moments against measurements.", "An element's sites are numbered as they come in the structure.", "The remaining notes are on the crystal's structure and ground state.", "The ground state's two gaps alone don't show whether spin–orbit coupling has inverted the bands.", "The magnetic orders were compared without spin–orbit coupling, which is strong on Pt, and can change which is lowest.", "r²SCAN can choose the wrong magnetic order, or give one to a crystal that really has none."], "caution": "Some of these results are doubtful; see the notes after them.", "values": {"anisotropy_constant_MJ_per_m3": 2.12, "anisotropy_energy_meV_per_magnetic_atom": 4.0, "easy_axis": "[0.80 1 0.11]", "hard_axis": "[−0.95 0.32 1]", "direction_is_clear_of_the_known_error": null, "spin_magnetisation_T": 0.08, "orbital_moments_μB": {"spins along [0.80 1 0.11]": {"Pt": 0.221, "O2": 0.027}, "spins along [0.53 −0.43 1]": {"Pt": 0.164, "O2": 0.025}}}, "structure": {"cell": {"a": 10.319, "c": 9.938}, "sites": [["La", "18f", 0.0478, 0.2557, 0.6488], ["Pt", "3a", 0, 0, 0], ["O", "18f", 0.0377, 0.2279, 0.405], ["O", "18f", 0.0432, 0.1802, 0.894]], "relaxed_in": "r²SCAN", "starting_structure": "a calculated one from the Alexandria database"}, "ground_state": {"method": "r²SCAN", "program": "dft", "energy_above_hull_meV_per_atom": 51, "magnetic_order": "ferromagnetic"}, "notes_on_the_results": {"notes": ["These values may be far off, even in sign, since it is an insulator whose Pt has 3 of one spin's d orbitals, and 1 of the other's, over 80% full. In a 4d or 5d ion with four d electrons, spin–orbit coupling may really cancel the moment.", "Spin–orbit coupling is added to the collinear state by second variation. In r²SCAN the spin moments within atomic spheres are Pt 0.62; O2 0.27 and 0.09 μB. Without spin–orbit coupling, and on a rough k-mesh, the gap is about 0.2 eV.", "The easiest direction comes out as [0.80 1 0.11]. Spins along [0.53 −0.43 1] cost 4.05 meV per magnetic atom more, and along [−0.95 0.32 1], the hardest, 79.22. The barrier between the first two is K = 2.12 MJ/m³, to within about 0.05 from the k-points and their smearing. The order has less symmetry than the crystal, and these directions are for one of its domains.", "In meV per magnetic atom, the energy along [0.53 −0.43 1] less that along [0.80 1 0.11] is made of +4.04 from spin–orbit coupling in second variation and +0.00 from the dipolar fields of every atom's moment, an anion's too (without a sample's shape). Half the change in each element's spin–orbit energy is La +0.17, Pt +2.57, O +0.02. That splits what two elements cause together equally between them, and would add up to the first part if second order were exact.", "The anisotropy field 2|K|/M would be 69.9 T and the hardness 21.40, but no field, magnetic hardness or energy product is given as a value where μ₀M is under 0.2 T.", "The remaining notes are on the crystal's structure and ground state.", "A distortion to a lower symmetry strains the crystal by up to 0.5% and shifts atoms by up to 0.06 Å, which is averaged out in the structure that is given.", "Without a U, the gap in r²SCAN of a compound with moments on an open d shell can be several times too narrow.", "By the formula's charges, its Pt has four 5d electrons, and in an octahedron spin–orbit coupling usually leaves such an ion with no moment (J = 0). So the real crystal may well have no moments on Pt, and no order of them. In our tests K₂OsBr₆ and Ba₂YIrO₆ kept their moments even with the coupling, though both are really non-magnetic (Warzanowski et al., doi:10.1103/PhysRevB.108.125120, 2023; and Hammerath et al., arXiv:1707.06027, 2017)."]}, "run_times": {"this_property": ["r²SCAN single point with force-theorem magnetic anisotropy, 2 runs (19 atoms, 54 k-points, spin-polarised): 71 s and 4.9 min (432-point k-mesh for the non-self-consistent bands) on 16 vCPUs (AMD EPYC).", "pymatgen, Ewald sums of magnetic dipoles: 1 s on 4 vCPUs (Intel Xeon).", "Together these used 97 vCPU-minutes."]}}